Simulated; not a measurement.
{"material": "amorphous Al₀.₈Zr₀.₂O₁.₆ on GaN", "family": "amorphous insulators on GaN and silicon carbide", "design": {"channel": "GaN", "host": "Al", "guest": "Zr", "share": 0.2, "nitrogen": 0}, "what": "one periodic stack of amorphous Al₀.₈Zr₀.₂O₁.₆ and GaN(0001), with two interfaces", "formula": "Al36Ga120Zr9H18N120O81", "method": "Quenched from the melt with the learned potential PET-MAD, and partly relaxed in r²SCAN with the channel's inner planes held. The barriers use this stack's line-up, HSE06 edges for the channel, and dielectric-dependent PBE0 edges for the vibrating glass. The channel is two mirrored halves, whose backs are capped with hydrogen and face each other across a gap.", "check_against_measurements": {"summary": "Barriers for holes were compared with 18 photoemission values from three groups, mostly of simple oxides on GaN. A change of insulator within one group's values was 0.63 eV off, against 1.03 eV for predicting no change, but among the metal oxides alone it was hardly better than predicting no change. Barriers for electrons failed the same check (1.6 eV off, no better than no change), and oxynitrides, the interface's own dipole and the other properties are unchecked.", "properties": {"barrier for holes": {"bar": "missed, with an error in a change of 0.63 eV, where 0.5 was allowed and predicting no change gives 1.03", "least_change_taken_as_resolved": "0.65 eV"}}, "failed": {"barrier for electrons": "an error in a change of 1.63 eV, against a bar of 0.50 and 1.60 for predicting no change"}}, "known_limit": "Against 12 measured cases on GaN and SiC, ten of this method's conduction edges were within about 0.8 eV, as often high as low. MgO's was about 3 eV too low, and that of an oxide of Al and Ti 1.5 eV too high. So a change in the barrier for electrons between insulators was no better than predicting none.", "caveats": ["By our own rule, a cell is partly crystallised if its cations' strongest Bragg peak is over half a perfect crystal's. Glassy ones have 0.15 to 0.4 of it, and some lie between.", "The hybrid's gaps of these glasses can miss those of real films by about 2 eV either way. Silica's is 9.9 eV against a measured 8.9 (Afanas'ev and Stesmans, 2000), and MgO's barriers on GaN are 2.3 eV for holes and 0.1 for electrons, against a measured 1.2 and 2.8 (Supardan and colleagues, 2019)."], "against_photoemission": "This very pair wasn't compared. In the check's Al₂O₃ on GaN, the insulator's conduction edge over the channel's valence edge is 0.13 eV above the median of 3 series of measurements (whose values span 0.8 eV), and the barrier for holes is within 0.1 eV of the median of 2 series of measurements (whose values span 0.8 eV). This design may miss by another amount.", "quench_ps": 13.8, "partly_crystallised": false, "strongest_bragg_peak_of_the_cations": 0.275, "barriers_ev": {"electrons": 2.644, "holes": 1.127}, "r2scan_gap_at_one_k_point_ev": 2.3, "largest_force_left_ev_angstrom": 0.059, "structure_from_learned_potential": {"lattice_angstrom": [[9.567, 5.524, 0.0], [-9.567, 5.524, 0.0], [0.0, 0.0, 45.664]], "sites_fractional": [["Ga", 0.997, 0.5013, 0.614], ["Ga", 0.1697, 0.8398, 0.6182], ["Ga", 0.0099, 0.0156, 0.6145], ["Ga", 0.1569, 0.3122, 0.6147], ["Ga", 0.3249, 0.66, 0.6152], ["Ga", 0.3387, 0.1673, 0.6114], ["Ga", 0.4976, 0.4941, 0.6151], ["Ga", 0.6603, 0.8296, 0.6142], ["Ga", 0.4991, 0.9956, 0.6127], ["Ga", 0.6655, 0.3307, 0.6148], ["Ga", 0.8314, 0.6686, 0.6139], ["Ga", 0.8298, 0.1667, 0.6135], ["N", 0.1636, 0.6696, 0.6014], ["N", 0.3341, 0.9978, 0.5995], ["N", 0.1761, 0.1653, 0.5964], ["N", 0.3258, 0.4905, 0.6031], ["N", 0.4943, 0.8258, 0.5999], ["N", 0.504, 0.3356, 0.5992], ["N", 0.6627, 0.6648, 0.6005], ["N", 0.8315, 0.9974, 0.6016], ["N", 0.6615, 0.1648, 0.5993], ["N", 0.8312, 0.4999, 0.6004], ["N", 0.0006, 0.8391, 0.6029], ["N", 0.002, 0.3348, 0.601], ["Ga", 0.1665, 0.668, 0.5583], ["Ga", 0.3329, 0.9992, 0.5574], ["Ga", 0.1679, 0.1667, 0.5555], ["Ga", 0.3323, 0.4984, 0.5586], ["Ga", 0.4992, 0.8322, 0.5574], ["Ga", 0.5009, 0.3339, 0.5571], ["Ga", 0.666, 0.6662, 0.5577], ["Ga", 0.8331, 0.9993, 0.558], ["Ga", 0.6655, 0.1667, 0.5571], ["Ga", 0.8327, 0.4995, 0.5576], ["Ga", 0.0013, 0.8348, 0.5587], ["Ga", 0.0008, 0.3341, 0.5578], ["N", 0.0, 0.5, 0.5435], ["N", 0.1667, 0.8333, 0.5435], ["N", 0.0, 0.0, 0.5435], ["N", 0.1667, 0.3333, 0.5435], ["N", 0.3333, 0.6667, 0.5435], ["N", 0.3333, 0.1667, 0.5435], ["N", 0.5, 0.5, 0.5435], ["N", 0.6667, 0.8333, 0.5435], ["N", 0.5, 0.0, 0.5435], ["N", 0.6667, 0.3333, 0.5435], ["N", 0.8333, 0.6667, 0.5435], ["N", 0.8333, 0.1667, 0.5435], ["Ga", 0.0, 0.5, 0.5007], ["Ga", 0.1667, 0.8333, 0.5007], ["Ga", 0.0, 0.0, 0.5007], ["Ga", 0.1667, 0.3333, 0.5007], ["Ga", 0.3333, 0.6667, 0.5007], ["Ga", 0.3333, 0.1667, 0.5007], ["Ga", 0.5, 0.5, 0.5007], ["Ga", 0.6667, 0.8333, 0.5007], ["Ga", 0.5, 0.0, 0.5007], ["Ga", 0.6667, 0.3333, 0.5007], ["Ga", 0.8333, 0.6667, 0.5007], ["Ga", 0.8333, 0.1667, 0.5007], ["N", 0.1667, 0.6667, 0.4867], ["N", 0.3333, 1.0, 0.4867], ["N", 0.1667, 0.1667, 0.4867], ["N", 0.3333, 0.5, 0.4867], ["N", 0.5, 0.8333, 0.4867], ["N", 0.5, 0.3333, 0.4867], ["N", 0.6667, 0.6667, 0.4867], ["N", 0.8333, 1.0, 0.4867], ["N", 0.6667, 0.1667, 0.4867], ["N", 0.8333, 0.5, 0.4867], ["N", 0.0, 0.8333, 0.4867], ["N", 1.0, 0.3333, 0.4867], ["Ga", 0.1667, 0.6667, 0.4438], ["Ga", 0.3333, 1.0, 0.4438], ["Ga", 0.1667, 0.1667, 0.4438], ["Ga", 0.3333, 0.5, 0.4438], ["Ga", 0.5, 0.8333, 0.4438], ["Ga", 0.5, 0.3333, 0.4438], ["Ga", 0.6667, 0.6667, 0.4438], ["Ga", 0.8333, 1.0, 0.4438], ["Ga", 0.6667, 0.1667, 0.4438], ["Ga", 0.8333, 0.5, 0.4438], ["Ga", 0.0, 0.8333, 0.4438], ["Ga", 1.0, 0.3333, 0.4438], ["N", 0.0, 0.5, 0.4298], ["N", 0.1667, 0.8333, 0.4298], ["N", 0.0, 0.0, 0.4298], ["N", 0.1667, 0.3333, 0.4298], ["N", 0.3333, 0.6667, 0.4298], ["N", 0.3333, 0.1667, 0.4298], ["N", 0.5, 0.5, 0.4298], ["N", 0.6667, 0.8333, 0.4298], ["N", 0.5, 0.0, 0.4298], ["N", 0.6667, 0.3333, 0.4298], ["N", 0.8333, 0.6667, 0.4298], ["N", 0.8333, 0.1667, 0.4298], ["Ga", 0.0, 0.5, 0.3869], ["Ga", 0.1667, 0.8333, 0.3869], ["Ga", 0.0, 0.0, 0.3869], ["Ga", 0.1667, 0.3333, 0.3869], ["Ga", 0.3333, 0.6667, 0.3869], ["Ga", 0.3333, 0.1667, 0.3869], ["Ga", 0.5, 0.5, 0.3869], ["Ga", 0.6667, 0.8333, 0.3869], ["Ga", 0.5, 0.0, 0.3869], ["Ga", 0.6667, 0.3333, 0.3869], ["Ga", 0.8333, 0.6667, 0.3869], ["Ga", 0.8333, 0.1667, 0.3869], ["N", 0.1667, 0.6667, 0.3729], ["N", 0.3333, 1.0, 0.3729], ["N", 0.1667, 0.1667, 0.3729], ["N", 0.3333, 0.5, 0.3729], ["N", 0.5, 0.8333, 0.3729], ["N", 0.5, 0.3333, 0.3729], ["N", 0.6667, 0.6667, 0.3729], ["N", 0.8333, 1.0, 0.3729], ["N", 0.6667, 0.1667, 0.3729], ["N", 0.8333, 0.5, 0.3729], ["N", 0.0, 0.8333, 0.3729], ["N", 1.0, 0.3333, 0.3729], ["H", 0.3333, 1.0, 0.3506], ["H", 0.1667, 0.1667, 0.3506], ["H", 0.3333, 0.5, 0.3506], ["H", 0.5, 0.8333, 0.3506], ["H", 0.6667, 0.6667, 0.3506], ["H", 0.6667, 0.1667, 0.3506], ["H", 0.8333, 0.5, 0.3506], ["H", 0.0, 0.8333, 0.3506], ["H", 1.0, 0.3333, 0.3506], ["Ga", 0.0058, 0.5041, 0.0006], ["Ga", 0.1684, 0.8318, 0.9987], ["Ga", 0.0148, 0.0013, 0.9981], ["Ga", 0.1639, 0.3334, 0.9987], ["Ga", 0.3346, 0.6698, 0.0028], ["Ga", 0.3396, 0.1753, 0.0004], ["Ga", 0.5013, 0.5028, 0.0035], ["Ga", 0.6717, 0.8349, 0.0013], ["Ga", 0.5009, 0.0048, 0.9985], ["Ga", 0.67, 0.3362, 0.0046], ["Ga", 0.8362, 0.6643, 0.9996], ["Ga", 0.8327, 0.1636, 0.9986], ["N", 0.1699, 0.6707, 0.0154], ["N", 0.3334, 0.0032, 0.0127], ["N", 0.17, 0.1705, 0.0142], ["N", 0.3302, 0.4989, 0.0145], ["N", 0.5053, 0.8399, 0.014], ["N", 0.5034, 0.3376, 0.0162], ["N", 0.6713, 0.6694, 0.0149], ["N", 0.8433, 0.0018, 0.0117], ["N", 0.6692, 0.1655, 0.0145], ["N", 0.8393, 0.5014, 0.0155], ["N", 0.0029, 0.8327, 0.0133], ["N", 0.9966, 0.3305, 0.0133], ["Ga", 0.1666, 0.6675, 0.0575], ["Ga", 0.3332, 0.0002, 0.0561], ["Ga", 0.1668, 0.1672, 0.0566], ["Ga", 0.3318, 0.499, 0.0572], ["Ga", 0.501, 0.835, 0.0569], ["Ga", 0.4997, 0.3332, 0.0582], ["Ga", 0.6682, 0.6674, 0.0573], ["Ga", 0.8358, 0.0009, 0.0561], ["Ga", 0.6671, 0.1655, 0.057], ["Ga", 0.835, 0.501, 0.0576], ["Ga", 0.0007, 0.8335, 0.0562], ["Ga", 0.9994, 0.3328, 0.0563], ["N", 0.0, 0.5, 0.0709], ["N", 0.1667, 0.8333, 0.0709], ["N", 0.0, 0.0, 0.0709], ["N", 0.1667, 0.3333, 0.0709], ["N", 0.3333, 0.6667, 0.0709], ["N", 0.3333, 0.1667, 0.0709], ["N", 0.5, 0.5, 0.0709], ["N", 0.6667, 0.8333, 0.0709], ["N", 0.5, 0.0, 0.0709], ["N", 0.6667, 0.3333, 0.0709], ["N", 0.8333, 0.6667, 0.0709], ["N", 0.8333, 0.1667, 0.0709], ["Ga", 0.0, 0.5, 0.1138], ["Ga", 0.1667, 0.8333, 0.1138], ["Ga", 0.0, 0.0, 0.1138], ["Ga", 0.1667, 0.3333, 0.1138], ["Ga", 0.3333, 0.6667, 0.1138], ["Ga", 0.3333, 0.1667, 0.1138], ["Ga", 0.5, 0.5, 0.1138], ["Ga", 0.6667, 0.8333, 0.1138], ["Ga", 0.5, 0.0, 0.1138], ["Ga", 0.6667, 0.3333, 0.1138], ["Ga", 0.8333, 0.6667, 0.1138], ["Ga", 0.8333, 0.1667, 0.1138], ["N", 0.1667, 0.6667, 0.1278], ["N", 0.3333, 1.0, 0.1278], ["N", 0.1667, 0.1667, 0.1278], ["N", 0.3333, 0.5, 0.1278], ["N", 0.5, 0.8333, 0.1278], ["N", 0.5, 0.3333, 0.1278], ["N", 0.6667, 0.6667, 0.1278], ["N", 0.8333, 1.0, 0.1278], ["N", 0.6667, 0.1667, 0.1278], ["N", 0.8333, 0.5, 0.1278], ["N", 0.0, 0.8333, 0.1278], ["N", 1.0, 0.3333, 0.1278], ["Ga", 0.1667, 0.6667, 0.1706], ["Ga", 0.3333, 1.0, 0.1706], ["Ga", 0.1667, 0.1667, 0.1706], ["Ga", 0.3333, 0.5, 0.1706], ["Ga", 0.5, 0.8333, 0.1706], ["Ga", 0.5, 0.3333, 0.1706], ["Ga", 0.6667, 0.6667, 0.1706], ["Ga", 0.8333, 1.0, 0.1706], ["Ga", 0.6667, 0.1667, 0.1706], ["Ga", 0.8333, 0.5, 0.1706], ["Ga", 0.0, 0.8333, 0.1706], ["Ga", 1.0, 0.3333, 0.1706], ["N", 0.0, 0.5, 0.1846], ["N", 0.1667, 0.8333, 0.1846], ["N", 0.0, 0.0, 0.1846], ["N", 0.1667, 0.3333, 0.1846], ["N", 0.3333, 0.6667, 0.1846], ["N", 0.3333, 0.1667, 0.1846], ["N", 0.5, 0.5, 0.1846], ["N", 0.6667, 0.8333, 0.1846], ["N", 0.5, 0.0, 0.1846], ["N", 0.6667, 0.3333, 0.1846], ["N", 0.8333, 0.6667, 0.1846], ["N", 0.8333, 0.1667, 0.1846], ["Ga", 0.0, 0.5, 0.2275], ["Ga", 0.1667, 0.8333, 0.2275], ["Ga", 0.0, 0.0, 0.2275], ["Ga", 0.1667, 0.3333, 0.2275], ["Ga", 0.3333, 0.6667, 0.2275], ["Ga", 0.3333, 0.1667, 0.2275], ["Ga", 0.5, 0.5, 0.2275], ["Ga", 0.6667, 0.8333, 0.2275], ["Ga", 0.5, 0.0, 0.2275], ["Ga", 0.6667, 0.3333, 0.2275], ["Ga", 0.8333, 0.6667, 0.2275], ["Ga", 0.8333, 0.1667, 0.2275], ["N", 0.1667, 0.6667, 0.2415], ["N", 0.3333, 1.0, 0.2415], ["N", 0.1667, 0.1667, 0.2415], ["N", 0.3333, 0.5, 0.2415], ["N", 0.5, 0.8333, 0.2415], ["N", 0.5, 0.3333, 0.2415], ["N", 0.6667, 0.6667, 0.2415], ["N", 0.8333, 1.0, 0.2415], ["N", 0.6667, 0.1667, 0.2415], ["N", 0.8333, 0.5, 0.2415], ["N", 0.0, 0.8333, 0.2415], ["N", 1.0, 0.3333, 0.2415], ["H", 0.3333, 1.0, 0.2639], ["H", 0.1667, 0.1667, 0.2639], ["H", 0.3333, 0.5, 0.2639], ["H", 0.5, 0.8333, 0.2639], ["H", 0.6667, 0.6667, 0.2639], ["H", 0.6667, 0.1667, 0.2639], ["H", 0.8333, 0.5, 0.2639], ["H", 0.0, 0.8333, 0.2639], ["H", 1.0, 0.3333, 0.2639], ["O", 0.9063, 0.0682, 0.8566], ["Al", 0.7226, 0.97, 0.9354], ["Zr", 0.8977, 0.4126, 0.74], ["O", 0.0693, 0.4231, 0.7639], ["Al", 0.4441, 0.993, 0.9222], ["O", 0.1779, 0.8146, 0.9581], ["O", 0.8116, 0.6053, 0.8146], ["O", 0.3288, 0.2441, 0.8148], ["O", 0.2529, 0.3689, 0.7523], ["O", 0.5153, 0.0056, 0.7548], ["O", 0.8102, 0.7615, 0.8632], ["O", 0.0171, 0.072, 0.7519], ["O", 0.5026, 0.5263, 0.9629], ["Al", 0.4982, 0.2873, 0.8327], ["Al", 0.7666, 0.8959, 0.8699], ["Zr", 0.9294, 0.5089, 0.8309], ["Al", 0.4704, 0.8128, 0.6706], ["O", 0.307, 0.1545, 0.7555], ["Al", 0.1287, 0.9122, 0.9329], ["Zr", 0.1325, 0.5308, 0.6837], ["O", 0.0697, 0.7347, 0.8492], ["Al", 0.2132, 0.685, 0.9398], ["O", 0.8521, 0.5333, 0.873], ["O", 0.6574, 0.8231, 0.96], ["O", 0.4959, 0.1717, 0.803], ["O", 0.8657, 0.1864, 0.756], ["O", 0.0319, 0.2876, 0.9056], ["Al", 0.4961, 0.6724, 0.9485], ["O", 0.1291, 0.8793, 0.735], ["O", 0.4354, 0.2099, 0.8684], ["Al", 0.4807, 0.3858, 0.9406], ["Al", 0.6786, 0.2083, 0.9436], ["Al", 0.4828, 0.8323, 0.7442], ["O", 0.3745, 0.1795, 0.6516], ["O", 0.5142, 0.4845, 0.6558], ["O", 0.1294, 0.3044, 0.9587], ["O", 0.352, 0.2389, 0.9622], ["O", 0.6139, 0.7068, 0.8177], ["O", 0.8049, 0.1923, 0.6503], ["Al", 0.9469, 0.7218, 0.8756], ["Al", 0.5725, 0.1131, 0.7227], ["Al", 0.1467, 0.0409, 0.7366], ["O", 0.9669, 0.3601, 0.8409], ["O", 0.0506, 0.5208, 0.9618], ["O", 0.0664, 0.2286, 0.8047], ["Al", 0.3404, 0.2981, 0.7322], ["Zr", 0.6672, 0.1754, 0.786], ["Al", 0.05, 0.2462, 0.7659], ["O", 0.1769, 0.3818, 0.6799], ["O", 0.5151, 0.0521, 0.9593], ["O", 0.5705, 0.9257, 0.9167], ["O", 0.4898, 0.3812, 0.7098], ["Zr", 0.2575, 0.4567, 0.8924], ["O", 0.1263, 0.1052, 0.905], ["O", 0.1966, 0.8888, 0.6567], ["O", 0.589, 0.1699, 0.9095], ["Al", 0.9201, 0.1913, 0.8287], ["Zr", 0.6631, 0.3483, 0.8812], ["O", 0.6681, 0.3578, 0.6559], ["O", 0.34, 0.3293, 0.9144], ["Al", 0.1055, 0.2, 0.6821], ["O", 0.331, 0.6972, 0.7623], ["O", 0.0133, 0.7954, 0.9086], ["O", 0.8364, 0.3735, 0.9264], ["O", 0.8124, 0.3922, 0.7887], ["Al", 0.305, 0.1676, 0.8938], ["O", 0.8323, 0.976, 0.9069], ["Al", 0.7788, 0.535, 0.7799], ["Al", 0.5034, 0.3187, 0.6738], ["Al", 0.8378, 0.1831, 0.6854], ["Al", 0.012, 0.3954, 0.9322], ["O", 0.6957, 0.0705, 0.7075], ["O", 0.6852, 0.267, 0.7423], ["O", 0.3032, 0.0378, 0.9181], ["O", 0.6103, 0.7857, 0.6548], ["O", 0.9836, 0.5308, 0.6549], ["O", 0.3116, 0.6651, 0.6562], ["Al", 0.3602, 0.0217, 0.668], ["Al", 0.322, 0.1074, 0.7914], ["O", 0.3712, 0.8334, 0.8247], ["Zr", 0.1349, 0.7324, 0.7575], ["O", 0.5869, 0.8304, 0.8652], ["O", 0.3509, 0.6827, 0.9624], ["O", 0.4397, 0.8125, 0.7071], ["O", 0.2124, 0.9261, 0.7953], ["Al", 0.4542, 0.7742, 0.8932], ["O", 0.7893, 0.1341, 0.9562], ["O", 0.6602, 0.3391, 0.9644], ["O", 0.9351, 0.3536, 0.7004], ["O", 0.8431, 0.641, 0.9609], ["O", 0.1557, 0.5409, 0.9148], ["O", 0.6707, 0.6721, 0.7059], ["O", 0.2084, 0.1675, 0.7069], ["O", 0.0838, 0.0159, 0.9589], ["Al", 0.1863, 0.1937, 0.943], ["O", 0.4523, 0.6291, 0.9125], ["O", 0.6355, 0.5046, 0.7607], ["O", 0.7596, 0.1069, 0.8111], ["O", 0.8017, 0.6507, 0.6544], ["O", 0.0736, 0.1596, 0.6445], ["O", 0.4752, 0.962, 0.6532], ["O", 0.5739, 0.4602, 0.8494], ["Al", 0.2342, 0.3306, 0.8218], ["O", 0.6328, 0.4522, 0.9185], ["Al", 0.8221, 0.5095, 0.67], ["Al", 0.2528, 0.5165, 0.7704], ["Al", 0.6485, 0.6552, 0.6692], ["Zr", 0.8129, 0.0074, 0.7349], ["O", 0.6831, 0.3063, 0.8409], ["Al", 0.987, 0.125, 0.8917], ["Zr", 0.4416, 0.7036, 0.8287], ["O", 0.3333, 0.6262, 0.8665], ["O", 0.214, 0.3235, 0.8599], ["O", 0.7886, 0.4955, 0.7072], ["O", 0.099, 0.6445, 0.8006], ["O", 0.9268, 0.6071, 0.7564], ["O", 0.3041, 0.5043, 0.807], ["Al", 0.7796, 0.4899, 0.9418], ["Al", 0.1996, 0.8009, 0.8216], ["O", 0.9339, 0.0995, 0.6958], ["Al", 0.6937, 0.6295, 0.8363], ["Al", 0.6569, 0.5265, 0.7234], ["O", 0.6489, 0.8566, 0.7519], ["O", 0.3254, 0.8105, 0.9115], ["O", 0.4643, 0.1296, 0.697], ["O", 0.1106, 0.604, 0.7213]]}, "structure_after_r2scan": {"lattice_angstrom": [[9.567, 5.524, 0.0], [-9.567, 5.524, 0.0], [0.0, 0.0, 45.664]], "sites_fractional": [["Ga", 0.996, 0.5013, 0.6142], ["Ga", 0.1687, 0.8392, 0.618], ["Ga", 0.009, 0.0155, 0.6146], ["Ga", 0.1561, 0.3124, 0.615], ["Ga", 0.3239, 0.6596, 0.615], ["Ga", 0.3376, 0.1672, 0.6112], ["Ga", 0.4961, 0.493, 0.6152], ["Ga", 0.6591, 0.8291, 0.6141], ["Ga", 0.4981, 0.9953, 0.6127], ["Ga", 0.6645, 0.3305, 0.615], ["Ga", 0.8303, 0.6684, 0.614], ["Ga", 0.8291, 0.167, 0.6136], ["N", 0.1626, 0.669, 0.6013], ["N", 0.3333, 0.9977, 0.5994], ["N", 0.1748, 0.1655, 0.5964], ["N", 0.3252, 0.4905, 0.6029], ["N", 0.4934, 0.8258, 0.5999], ["N", 0.5035, 0.3353, 0.5992], ["N", 0.6615, 0.6644, 0.6005], ["N", 0.8304, 0.9975, 0.6017], ["N", 0.6608, 0.1648, 0.5994], ["N", 0.8303, 0.4998, 0.6005], ["N", 0.9996, 0.8387, 0.6029], ["N", 0.0015, 0.3351, 0.601], ["Ga", 0.1663, 0.6679, 0.5583], ["Ga", 0.3329, 0.9992, 0.5574], ["Ga", 0.1679, 0.1668, 0.5556], ["Ga", 0.332, 0.4982, 0.5587], ["Ga", 0.499, 0.8323, 0.5574], ["Ga", 0.501, 0.334, 0.5572], ["Ga", 0.6658, 0.6662, 0.5578], ["Ga", 0.8329, 0.9994, 0.5581], ["Ga", 0.6653, 0.1668, 0.5573], ["Ga", 0.8326, 0.4995, 0.5577], ["Ga", 0.0011, 0.8348, 0.5588], ["Ga", 0.001, 0.3343, 0.5579], ["N", 0.0, 0.5, 0.5435], ["N", 0.1667, 0.8333, 0.5435], ["N", 0.0, 0.0, 0.5435], ["N", 0.1667, 0.3333, 0.5435], ["N", 0.3333, 0.6667, 0.5435], ["N", 0.3333, 0.1667, 0.5435], ["N", 0.5, 0.5, 0.5435], ["N", 0.6667, 0.8333, 0.5435], ["N", 0.5, 0.0, 0.5435], ["N", 0.6667, 0.3333, 0.5435], ["N", 0.8333, 0.6667, 0.5435], ["N", 0.8333, 0.1667, 0.5435], ["Ga", 0.0, 0.5, 0.5007], ["Ga", 0.1667, 0.8333, 0.5007], ["Ga", 0.0, 0.0, 0.5007], ["Ga", 0.1667, 0.3333, 0.5007], ["Ga", 0.3333, 0.6667, 0.5007], ["Ga", 0.3333, 0.1667, 0.5007], ["Ga", 0.5, 0.5, 0.5007], ["Ga", 0.6667, 0.8333, 0.5007], ["Ga", 0.5, 0.0, 0.5007], ["Ga", 0.6667, 0.3333, 0.5007], ["Ga", 0.8333, 0.6667, 0.5007], ["Ga", 0.8333, 0.1667, 0.5007], ["N", 0.1667, 0.6667, 0.4867], ["N", 0.3333, 1.0, 0.4867], ["N", 0.1667, 0.1667, 0.4867], ["N", 0.3333, 0.5, 0.4867], ["N", 0.5, 0.8333, 0.4867], ["N", 0.5, 0.3333, 0.4867], ["N", 0.6667, 0.6667, 0.4867], ["N", 0.8333, 1.0, 0.4867], ["N", 0.6667, 0.1667, 0.4867], ["N", 0.8333, 0.5, 0.4867], ["N", 0.0, 0.8333, 0.4867], ["N", 1.0, 0.3333, 0.4867], ["Ga", 0.1667, 0.6667, 0.4438], ["Ga", 0.3333, 1.0, 0.4438], ["Ga", 0.1667, 0.1667, 0.4438], ["Ga", 0.3333, 0.5, 0.4438], ["Ga", 0.5, 0.8333, 0.4438], ["Ga", 0.5, 0.3333, 0.4438], ["Ga", 0.6667, 0.6667, 0.4438], ["Ga", 0.8333, 1.0, 0.4438], ["Ga", 0.6667, 0.1667, 0.4438], ["Ga", 0.8333, 0.5, 0.4438], ["Ga", 0.0, 0.8333, 0.4438], ["Ga", 1.0, 0.3333, 0.4438], ["N", 0.0, 0.5, 0.4298], ["N", 0.1667, 0.8333, 0.4298], ["N", 0.0, 0.0, 0.4298], ["N", 0.1667, 0.3333, 0.4298], ["N", 0.3333, 0.6667, 0.4298], ["N", 0.3333, 0.1667, 0.4298], ["N", 0.5, 0.5, 0.4298], ["N", 0.6667, 0.8333, 0.4298], ["N", 0.5, 0.0, 0.4298], ["N", 0.6667, 0.3333, 0.4298], ["N", 0.8333, 0.6667, 0.4298], ["N", 0.8333, 0.1667, 0.4298], ["Ga", 0.0, 0.5, 0.3869], ["Ga", 0.1667, 0.8333, 0.3869], ["Ga", 0.0, 0.0, 0.3869], ["Ga", 0.1667, 0.3333, 0.3869], ["Ga", 0.3333, 0.6667, 0.3869], ["Ga", 0.3333, 0.1667, 0.3869], ["Ga", 0.5, 0.5, 0.3869], ["Ga", 0.6667, 0.8333, 0.3869], ["Ga", 0.5, 0.0, 0.3869], ["Ga", 0.6667, 0.3333, 0.3869], ["Ga", 0.8333, 0.6667, 0.3869], ["Ga", 0.8333, 0.1667, 0.3869], ["N", 0.1667, 0.6667, 0.3729], ["N", 0.3333, 1.0, 0.3729], ["N", 0.1667, 0.1667, 0.3729], ["N", 0.3333, 0.5, 0.3729], ["N", 0.5, 0.8333, 0.3729], ["N", 0.5, 0.3333, 0.3729], ["N", 0.6667, 0.6667, 0.3729], ["N", 0.8333, 1.0, 0.3729], ["N", 0.6667, 0.1667, 0.3729], ["N", 0.8333, 0.5, 0.3729], ["N", 0.0, 0.8333, 0.3729], ["N", 1.0, 0.3333, 0.3729], ["H", 0.3333, 1.0, 0.3506], ["H", 0.1667, 0.1667, 0.3506], ["H", 0.3333, 0.5, 0.3506], ["H", 0.5, 0.8333, 0.3506], ["H", 0.6667, 0.6667, 0.3506], ["H", 0.6667, 0.1667, 0.3506], ["H", 0.8333, 0.5, 0.3506], ["H", 0.0, 0.8333, 0.3506], ["H", 1.0, 0.3333, 0.3506], ["Ga", 0.0037, 0.5024, 0.9999], ["Ga", 0.1672, 0.8314, 0.9986], ["Ga", 0.0139, 0.0011, 0.9981], ["Ga", 0.1624, 0.3319, 0.9988], ["Ga", 0.3329, 0.6688, 0.0025], ["Ga", 0.3385, 0.1752, 0.0001], ["Ga", 0.5, 0.5028, 0.0032], ["Ga", 0.6705, 0.8342, 0.0011], ["Ga", 0.4992, 0.0044, 0.9984], ["Ga", 0.6699, 0.3357, 0.0049], ["Ga", 0.8344, 0.6635, 0.9993], ["Ga", 0.8313, 0.1635, 0.9983], ["N", 0.168, 0.6693, 0.015], ["N", 0.3321, 0.0029, 0.0127], ["N", 0.1694, 0.1695, 0.0143], ["N", 0.3292, 0.4987, 0.0145], ["N", 0.5038, 0.839, 0.0138], ["N", 0.503, 0.3378, 0.0158], ["N", 0.6701, 0.669, 0.0147], ["N", 0.8421, 0.0016, 0.0114], ["N", 0.668, 0.1643, 0.0145], ["N", 0.8391, 0.5017, 0.0155], ["N", 0.0016, 0.8319, 0.0131], ["N", 0.9954, 0.3302, 0.0132], ["Ga", 0.1663, 0.6672, 0.0572], ["Ga", 0.3329, 0.0002, 0.056], ["Ga", 0.1669, 0.1671, 0.0566], ["Ga", 0.3316, 0.499, 0.0571], ["Ga", 0.5007, 0.8349, 0.0567], ["Ga", 0.4995, 0.3333, 0.0579], ["Ga", 0.668, 0.6672, 0.0572], ["Ga", 0.8357, 0.001, 0.0559], ["Ga", 0.667, 0.1652, 0.057], ["Ga", 0.8353, 0.5013, 0.0574], ["Ga", 0.0004, 0.8333, 0.0561], ["Ga", 0.9991, 0.3328, 0.0562], ["N", 0.0, 0.5, 0.0709], ["N", 0.1667, 0.8333, 0.0709], ["N", 0.0, 0.0, 0.0709], ["N", 0.1667, 0.3333, 0.0709], ["N", 0.3333, 0.6667, 0.0709], ["N", 0.3333, 0.1667, 0.0709], ["N", 0.5, 0.5, 0.0709], ["N", 0.6667, 0.8333, 0.0709], ["N", 0.5, 0.0, 0.0709], ["N", 0.6667, 0.3333, 0.0709], ["N", 0.8333, 0.6667, 0.0709], ["N", 0.8333, 0.1667, 0.0709], ["Ga", 0.0, 0.5, 0.1138], ["Ga", 0.1667, 0.8333, 0.1138], ["Ga", 0.0, 0.0, 0.1138], ["Ga", 0.1667, 0.3333, 0.1138], ["Ga", 0.3333, 0.6667, 0.1138], ["Ga", 0.3333, 0.1667, 0.1138], ["Ga", 0.5, 0.5, 0.1138], ["Ga", 0.6667, 0.8333, 0.1138], ["Ga", 0.5, 0.0, 0.1138], ["Ga", 0.6667, 0.3333, 0.1138], ["Ga", 0.8333, 0.6667, 0.1138], ["Ga", 0.8333, 0.1667, 0.1138], ["N", 0.1667, 0.6667, 0.1278], ["N", 0.3333, 1.0, 0.1278], ["N", 0.1667, 0.1667, 0.1278], ["N", 0.3333, 0.5, 0.1278], ["N", 0.5, 0.8333, 0.1278], ["N", 0.5, 0.3333, 0.1278], ["N", 0.6667, 0.6667, 0.1278], ["N", 0.8333, 1.0, 0.1278], ["N", 0.6667, 0.1667, 0.1278], ["N", 0.8333, 0.5, 0.1278], ["N", 0.0, 0.8333, 0.1278], ["N", 1.0, 0.3333, 0.1278], ["Ga", 0.1667, 0.6667, 0.1706], ["Ga", 0.3333, 1.0, 0.1706], ["Ga", 0.1667, 0.1667, 0.1706], ["Ga", 0.3333, 0.5, 0.1706], ["Ga", 0.5, 0.8333, 0.1706], ["Ga", 0.5, 0.3333, 0.1706], ["Ga", 0.6667, 0.6667, 0.1706], ["Ga", 0.8333, 1.0, 0.1706], ["Ga", 0.6667, 0.1667, 0.1706], ["Ga", 0.8333, 0.5, 0.1706], ["Ga", 0.0, 0.8333, 0.1706], ["Ga", 1.0, 0.3333, 0.1706], ["N", 0.0, 0.5, 0.1846], ["N", 0.1667, 0.8333, 0.1846], ["N", 0.0, 0.0, 0.1846], ["N", 0.1667, 0.3333, 0.1846], ["N", 0.3333, 0.6667, 0.1846], ["N", 0.3333, 0.1667, 0.1846], ["N", 0.5, 0.5, 0.1846], ["N", 0.6667, 0.8333, 0.1846], ["N", 0.5, 0.0, 0.1846], ["N", 0.6667, 0.3333, 0.1846], ["N", 0.8333, 0.6667, 0.1846], ["N", 0.8333, 0.1667, 0.1846], ["Ga", 0.0, 0.5, 0.2275], ["Ga", 0.1667, 0.8333, 0.2275], ["Ga", 0.0, 0.0, 0.2275], ["Ga", 0.1667, 0.3333, 0.2275], ["Ga", 0.3333, 0.6667, 0.2275], ["Ga", 0.3333, 0.1667, 0.2275], ["Ga", 0.5, 0.5, 0.2275], ["Ga", 0.6667, 0.8333, 0.2275], ["Ga", 0.5, 0.0, 0.2275], ["Ga", 0.6667, 0.3333, 0.2275], ["Ga", 0.8333, 0.6667, 0.2275], ["Ga", 0.8333, 0.1667, 0.2275], ["N", 0.1667, 0.6667, 0.2415], ["N", 0.3333, 1.0, 0.2415], ["N", 0.1667, 0.1667, 0.2415], ["N", 0.3333, 0.5, 0.2415], ["N", 0.5, 0.8333, 0.2415], ["N", 0.5, 0.3333, 0.2415], ["N", 0.6667, 0.6667, 0.2415], ["N", 0.8333, 1.0, 0.2415], ["N", 0.6667, 0.1667, 0.2415], ["N", 0.8333, 0.5, 0.2415], ["N", 0.0, 0.8333, 0.2415], ["N", 1.0, 0.3333, 0.2415], ["H", 0.3333, 1.0, 0.2639], ["H", 0.1667, 0.1667, 0.2639], ["H", 0.3333, 0.5, 0.2639], ["H", 0.5, 0.8333, 0.2639], ["H", 0.6667, 0.6667, 0.2639], ["H", 0.6667, 0.1667, 0.2639], ["H", 0.8333, 0.5, 0.2639], ["H", 0.0, 0.8333, 0.2639], ["H", 1.0, 0.3333, 0.2639], ["O", 0.8999, 0.0688, 0.8564], ["Al", 0.7183, 0.9678, 0.9353], ["Zr", 0.894, 0.4148, 0.7402], ["O", 0.0646, 0.4247, 0.7641], ["Al", 0.4382, 0.9901, 0.9221], ["O", 0.1726, 0.812, 0.9579], ["O", 0.8065, 0.6064, 0.8146], ["O", 0.3211, 0.2416, 0.8151], ["O", 0.2491, 0.3719, 0.752], ["O", 0.5087, 0.0069, 0.7542], ["O", 0.8038, 0.7615, 0.8631], ["O", 0.0132, 0.074, 0.7518], ["O", 0.4962, 0.527, 0.9627], ["Al", 0.4917, 0.2865, 0.833], ["Al", 0.7612, 0.8963, 0.8696], ["Zr", 0.9256, 0.5117, 0.8308], ["Al", 0.4669, 0.8116, 0.6705], ["O", 0.3024, 0.1561, 0.7556], ["Al", 0.123, 0.9093, 0.9329], ["Zr", 0.1299, 0.5336, 0.684], ["O", 0.0638, 0.7372, 0.8492], ["Al", 0.2072, 0.6837, 0.9392], ["O", 0.8453, 0.5336, 0.8727], ["O", 0.6536, 0.8218, 0.9599], ["O", 0.4904, 0.1727, 0.8028], ["O", 0.8608, 0.1883, 0.7558], ["O", 0.0248, 0.2868, 0.9056], ["Al", 0.4913, 0.6735, 0.948], ["O", 0.1265, 0.8813, 0.7345], ["O", 0.4289, 0.209, 0.8687], ["Al", 0.4702, 0.3878, 0.9398], ["Al", 0.6719, 0.2037, 0.9433], ["Al", 0.4764, 0.8337, 0.7439], ["O", 0.3727, 0.1782, 0.6512], ["O", 0.5113, 0.4826, 0.6558], ["O", 0.1279, 0.2998, 0.9593], ["O", 0.3509, 0.2387, 0.9617], ["O", 0.6093, 0.7081, 0.8172], ["O", 0.8073, 0.1978, 0.6503], ["Al", 0.9398, 0.7217, 0.8756], ["Al", 0.5696, 0.1163, 0.7226], ["Al", 0.1428, 0.0425, 0.7366], ["O", 0.9607, 0.3611, 0.8407], ["O", 0.0396, 0.5167, 0.9605], ["O", 0.0604, 0.2293, 0.8045], ["Al", 0.3362, 0.3, 0.7322], ["Zr", 0.662, 0.1775, 0.7859], ["Al", 0.0443, 0.2477, 0.7658], ["O", 0.1717, 0.3828, 0.679], ["O", 0.509, 0.0505, 0.9593], ["O", 0.5637, 0.9198, 0.9173], ["O", 0.4861, 0.3808, 0.7099], ["Zr", 0.2503, 0.4553, 0.892], ["O", 0.1195, 0.1032, 0.9047], ["O", 0.196, 0.8874, 0.6566], ["O", 0.5827, 0.1641, 0.9093], ["Al", 0.9143, 0.1921, 0.8285], ["Zr", 0.6593, 0.345, 0.8814], ["O", 0.6662, 0.3584, 0.656], ["O", 0.3306, 0.3265, 0.914], ["Al", 0.1019, 0.2013, 0.682], ["O", 0.325, 0.6986, 0.7622], ["O", 0.0066, 0.7928, 0.9087], ["O", 0.8264, 0.3732, 0.9233], ["O", 0.807, 0.394, 0.7889], ["Al", 0.2982, 0.1645, 0.8938], ["O", 0.827, 0.9756, 0.9065], ["Al", 0.7738, 0.5369, 0.7799], ["Al", 0.5003, 0.3143, 0.6743], ["Al", 0.835, 0.1863, 0.6856], ["Al", 0.0, 0.3993, 0.9295], ["O", 0.6918, 0.0729, 0.7074], ["O", 0.6813, 0.269, 0.7423], ["O", 0.2968, 0.035, 0.9179], ["O", 0.6067, 0.7844, 0.6547], ["O", 0.9814, 0.5323, 0.655], ["O", 0.3087, 0.6654, 0.6559], ["Al", 0.3587, 0.0212, 0.6678], ["Al", 0.3166, 0.1071, 0.7914], ["O", 0.3647, 0.8333, 0.8252], ["Zr", 0.1301, 0.7347, 0.7577], ["O", 0.5812, 0.8303, 0.8651], ["O", 0.3442, 0.6805, 0.962], ["O", 0.4323, 0.81, 0.7068], ["O", 0.2072, 0.9253, 0.795], ["Al", 0.4483, 0.7716, 0.893], ["O", 0.7836, 0.1321, 0.9559], ["O", 0.6691, 0.3375, 0.9649], ["O", 0.9321, 0.3562, 0.7006], ["O", 0.8349, 0.6386, 0.9606], ["O", 0.1484, 0.5425, 0.9134], ["O", 0.6652, 0.671, 0.7058], ["O", 0.2051, 0.1697, 0.707], ["O", 0.0817, 0.0141, 0.9588], ["Al", 0.1824, 0.1912, 0.9429], ["O", 0.4452, 0.6255, 0.9122], ["O", 0.6312, 0.507, 0.7606], ["O", 0.7543, 0.1086, 0.8107], ["O", 0.7982, 0.6508, 0.6545], ["O", 0.0728, 0.1577, 0.6446], ["O", 0.4746, 0.9624, 0.6531], ["O", 0.5668, 0.4602, 0.8486], ["Al", 0.2281, 0.3301, 0.8217], ["O", 0.623, 0.4461, 0.919], ["Al", 0.8195, 0.5102, 0.6701], ["Al", 0.2478, 0.518, 0.7705], ["Al", 0.6436, 0.6529, 0.6691], ["Zr", 0.8089, 0.0089, 0.7349], ["O", 0.6744, 0.3028, 0.8413], ["Al", 0.9815, 0.125, 0.8915], ["Zr", 0.4371, 0.7048, 0.8284], ["O", 0.3282, 0.6247, 0.8662], ["O", 0.2048, 0.3215, 0.8596], ["O", 0.785, 0.4971, 0.7073], ["O", 0.0936, 0.645, 0.8008], ["O", 0.9218, 0.6093, 0.7564], ["O", 0.2991, 0.5043, 0.8071], ["Al", 0.7723, 0.4874, 0.9415], ["Al", 0.1937, 0.8013, 0.8217], ["O", 0.9302, 0.1019, 0.6957], ["Al", 0.6873, 0.6294, 0.836], ["Al", 0.6527, 0.5269, 0.7234], ["O", 0.6427, 0.8582, 0.7512], ["O", 0.3197, 0.8087, 0.9111], ["O", 0.4634, 0.1331, 0.6964], ["O", 0.1051, 0.6056, 0.7214]]}, "definitions": "The barrier for holes is the channel's valence edge less the insulator's, and that for electrons is the insulator's conduction edge less the channel's. By our own rule, the glass's valence edge passes over one filled level for every 20 anions, which in oxides usually puts it 0.2 to 0.7 eV under the highest, and with nitrogen can put it further. Its conduction edge passes over up to as many empty levels that are spread over fewer than ten atoms.", "run_times": ["r²SCAN and HSE06 on the channel's crystal (4 atoms): 11 s on 16 vCPUs (Intel Xeon).", "melt, quench and vibrations of the glass with PET-MAD, 6 runs (117 atoms): 1,742 to 2,036 s each on 4 vCPUs (AMD EPYC).", "r²SCAN relaxation of the glass in the DFT code, 6 runs (117 atoms): 76 to 155 s each on 16 vCPUs (AMD EPYC).", "levels of the glass in the DFT code, once with HSE06 and twice with dielectric-dependent PBE0, 6 runs (117 atoms): 183 to 351 s each on 16 vCPUs (AMD EPYC, Intel Xeon).", "melt and quench of the insulator on the channel with PET-MAD, 10 runs (294 atoms): 998 to 1,657 s each on 16 vCPUs (AMD EPYC, Intel Xeon).", "r²SCAN relaxation of the stack in the DFT code, 10 runs (384 atoms): 282 to 638 s each on 16 vCPUs (AMD EPYC, Intel Xeon)."]}